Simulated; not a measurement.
{"material": "amorphous Si₅₆H₄₄ at 1.948 g/cm³", "family": "covalent amorphous films", "design": {"base": "Si", "second": "H", "second_percent": 44, "third": null, "third_percent": 0, "fourth": null, "fourth_percent": 0, "packing": 94}, "nominal_atomic_percent": {"H": 44.0, "Si": 56.0}, "method": "One cell of this glass, which learned potentials quenched from the melt and DFT then relaxed. One cell's values scatter about the glass's. Springs hindered gas molecules from forming while it was hot, and where there is Si they also hinder any O from bonding to C or H. The density is an input. So fast a quench leaves far more dangling bonds than a real film has, and the composition may really crystallise or unmix. VASP then calculated the cells in r²SCAN+rVV10 at one k-point, without spin. A learned potential proposes how the ions follow a strain or a field, and directions in which it slides are pinned. That can leave one cell's modulus a fifth too high. The moduli are Voigt's averages, an upper bound. Neighbours are counted within 0.4 Å of the sum of their covalent radii but not across four-membered rings, and their means are over the atoms other than hydrogen. The mean bond length averages each kind of bond's median, and leaves out bonds to hydrogen. The formation energy is from the elements' crystals and molecules, with no correction. The electrons' responses are plain r²SCAN's. The spectrum is of independent electrons on a finer mesh, with the empty bands raised by HSE06's shift. The index is at 633 nm, from ε∞ in a finite field, with that spectrum's dispersion.", "check_against_measurements": {"summary": "Against measurements on deposited films, at their measured densities, this method's mean error, and its root-mean-square error in a change, were: Young's modulus 15% high and 31% (9 cases, and 4 with no value); index 31% high and 76% (10 cases, and 7 with no value); dielectric constant κ 4% low and 23% (13 cases, and 1 with no value). Over amorphous materials of all sorts, they were 1% high and 2% for 50 bond lengths, and 1% high and 13% for 53 coordination numbers. The index did no better than predicting no change. No formation energy or thermal conductivity was compared.", "properties": {"Young's modulus": {"bar": "missed, with an error in a change of 31%, against a bar of 22% and 143% for predicting no change", "least_change_taken_as_resolved": "37%"}, "dielectric constant κ": {"bar": "missed, with an error in a change of 23%, against a bar of 15% and 40% for predicting no change", "least_change_taken_as_resolved": "27%"}, "mean bond length": {"bar": "missed, with an error in a change of 2.7% among films, against a bar of 2% and 22% for predicting no change", "least_change_taken_as_resolved": "4%"}, "mean coordination number": {"bar": "missed, with an error in a change of 13% (15% among films), against a bar of 10% and 69% for predicting no change", "least_change_taken_as_resolved": "17%"}}, "failed": {"refractive index": "an error in a change of 76%, against a bar of 3.5% and 18% for predicting no change"}}, "atoms_in_the_cell": {"H": 64, "Si": 82}, "density_g_per_cm3": 1.948, "youngs_modulus_gpa": 68.846, "mean_coordination": 3.963, "mean_bond_length_angstrom": 2.333, "formation_energy_ev_per_atom": 0.189, "pressure_gpa": 2.706, "bulk_modulus_gpa": 49.227, "shear_modulus_gpa": 27.171, "hse06_gap_between_levels_at_gamma_ev": 0.186, "failures": ["It gave no response to a field. Its gap in r²SCAN is under 0.25 eV, which is too narrow for a finite field."], "structure_from_the_learned_potential": {"cubic_cell_side_angstrom": 12.637, "positions_angstrom": {"H": [[12.19, 12.004, 11.945], [2.162, 4.414, 10.141], [7.024, 2.007, 0.237], [11.162, 9.009, 6.866], [4.217, 9.022, 0.77], [1.357, 6.264, 6.453], [1.584, 11.843, 3.18], [9.748, 2.532, 9.348], [7.417, 7.166, 10.009], [12.228, 9.543, 8.856], [8.499, 5.372, 10.603], [5.417, 10.461, 11.617], [2.375, 12.016, 1.179], [11.638, 5.61, 7.982], [3.189, 7.168, 9.89], [8.483, 10.662, 12.355], [9.136, 10.352, 6.398], [6.426, 9.236, 10.445], [0.909, 2.464, 11.254], [4.739, 12.541, 10.581], [9.802, 8.619, 2.837], [11.665, 10.136, 2.585], [6.63, 4.895, 10.329], [3.86, 11.346, 7.88], [3.218, 4.108, 5.801], [5.878, 9.214, 8.332], [10.259, 6.848, 4.271], [4.408, 2.071, 11.213], [10.854, 0.628, 10.504], [7.815, 11.922, 1.366], [2.509, 9.013, 10.612], [2.022, 7.627, 8.162], [6.637, 12.537, 12.104], [5.033, 0.98, 4.461], [3.075, 2.263, 6.827], [8.833, 8.617, 0.894], [7.369, 3.976, 12.325], [8.284, 6.937, 2.572], [3.186, 10.802, 10.959], [1.208, 10.505, 0.815], [1.602, 9.394, 4.652], [0.885, 2.043, 8.974], [1.765, 5.743, 8.162], [3.231, 4.2, 8.228], [10.176, 4.987, 3.349], [3.692, 1.528, 8.956], [8.867, 0.214, 11.449], [1.127, 1.973, 4.784], [6.166, 6.254, 3.097], [8.938, 8.586, 10.606], [3.943, 6.096, 5.2], [8.833, 2.81, 12.389], [2.114, 12.445, 8.883], [0.692, 9.198, 7.045], [10.385, 4.7, 9.512], [0.998, 0.95, 6.951], [1.363, 11.287, 7.103], [1.619, 0.514, 11.089], [7.747, 9.781, 2.593], [2.315, 9.914, 8.679], [8.033, 2.897, 10.266], [0.681, 12.491, 1.335], [6.485, 9.322, 0.66], [1.195, 10.902, 10.462]], "Si": [[9.58, 4.168, 6.183], [4.221, 1.697, 7.57], [7.542, 8.255, 5.08], [4.32, 4.467, 9.205], [0.359, 8.596, 4.464], [7.406, 1.701, 5.541], [11.339, 11.851, 5.656], [0.272, 6.483, 5.463], [5.925, 3.196, 8.156], [6.549, 2.067, 1.638], [6.842, 11.63, 7.554], [10.152, 5.583, 0.636], [7.289, 10.675, 9.569], [6.267, 3.672, 4.781], [6.188, 4.621, 11.722], [0.911, 12.338, 6.163], [10.516, 0.526, 7.389], [1.143, 12.299, 9.977], [0.475, 7.859, 2.28], [10.979, 6.947, 11.526], [9.591, 6.069, 9.896], [11.2, 10.188, 9.717], [4.529, 6.79, 9.384], [4.193, 3.539, 11.394], [10.195, 3.395, 12.372], [5.308, 8.047, 7.588], [2.919, 3.481, 0.796], [0.674, 5.124, 0.149], [2.668, 7.023, 2.492], [11.981, 12.458, 0.703], [7.27, 1.876, 9.516], [5.915, 7.648, 3.563], [0.496, 4.811, 3.83], [10.677, 11.109, 2.04], [3.818, 7.391, 4.463], [8.199, 0.922, 7.598], [5.11, 11.226, 2.74], [7.421, 3.944, 2.764], [7.92, 5.948, 1.523], [4.19, 11.056, 4.937], [11.502, 12.474, 9.412], [0.557, 6.483, 10.964], [9.481, 3.76, 3.84], [7.23, 6.89, 6.933], [6.057, 6.654, 0.179], [6.224, 7.654, 10.744], [11.56, 2.05, 0.993], [3.874, 7.578, 0.582], [9.135, 9.285, 9.288], [11.306, 2.672, 6.786], [6.378, 9.407, 2.135], [2.332, 12.301, 4.376], [3.888, 3.715, 4.538], [8.041, 12.425, 4.417], [10.791, 3.233, 10.111], [9.26, 7.317, 7.968], [12.511, 2.771, 4.758], [7.772, 10.501, 5.795], [2.047, 8.975, 7.574], [3.731, 1.492, 3.911], [0.839, 2.868, 0.042], [2.116, 8.061, 11.669], [4.358, 11.475, 11.54], [1.133, 5.046, 9.286], [10.242, 12.581, 3.776], [9.691, 8.227, 4.254], [12.594, 3.17, 8.682], [12.08, 5.792, 1.979], [11.165, 9.547, 5.485], [11.291, 9.241, 11.837], [4.699, 12.157, 6.947], [2.656, 4.734, 2.802], [9.484, 9.88, 0.481], [10.915, 6.088, 6.754], [7.26, 4.553, 6.685], [4.234, 1.764, 1.655], [0.639, 9.201, 0.412], [3.831, 12.209, 1.037], [6.987, 12.563, 2.423], [3.788, 9.01, 6.041], [10.946, 2.072, 3.231], [7.502, 12.603, 10.906]]}}, "structure_relaxed_by_dft": {"cubic_cell_side_angstrom": 12.637, "positions_angstrom": {"H": [[12.19, 12.032, 11.926], [2.201, 4.647, 10.154], [7.188, 1.884, 0.298], [11.123, 9.02, 6.853], [4.18, 8.994, 0.718], [1.396, 6.312, 6.403], [1.532, 11.853, 3.168], [9.805, 2.646, 9.298], [7.465, 7.024, 10.096], [12.274, 9.528, 8.882], [8.514, 5.134, 10.481], [5.672, 10.539, 11.615], [2.413, 11.96, 1.154], [11.703, 5.718, 8.036], [3.208, 7.216, 9.89], [8.494, 10.765, 12.306], [9.124, 10.3, 6.487], [6.266, 8.966, 10.725], [0.809, 2.486, 11.271], [4.677, 12.493, 10.585], [9.796, 8.6, 2.787], [11.712, 10.116, 2.517], [6.566, 4.828, 10.382], [3.916, 11.317, 7.907], [3.196, 4.045, 5.824], [5.828, 9.237, 8.435], [10.262, 6.869, 4.318], [4.301, 1.932, 11.186], [10.855, 0.636, 10.515], [7.73, 11.814, 1.359], [2.399, 9.006, 10.586], [1.876, 7.716, 8.27], [6.642, 12.618, 12.024], [5.046, 0.897, 4.508], [2.987, 2.235, 6.856], [8.815, 8.704, 0.879], [7.269, 3.823, 12.377], [8.217, 6.917, 2.57], [3.365, 10.539, 10.987], [1.212, 10.477, 0.843], [1.606, 9.403, 4.63], [0.936, 2.08, 8.96], [1.734, 5.881, 8.133], [3.113, 4.091, 8.253], [10.149, 4.981, 3.325], [3.746, 1.457, 8.959], [8.915, 0.389, 11.454], [1.151, 1.982, 4.766], [6.176, 6.182, 3.242], [8.853, 8.729, 10.632], [3.892, 6.062, 5.252], [8.809, 2.853, 12.205], [2.14, 12.442, 8.885], [0.66, 9.297, 7.005], [10.532, 4.833, 9.493], [1.015, 1.009, 6.928], [1.416, 11.338, 7.122], [1.675, 0.604, 11.093], [7.734, 9.659, 2.61], [2.289, 10.023, 8.667], [8.073, 3.072, 10.108], [0.732, 12.555, 1.307], [6.435, 9.181, 0.672], [1.273, 10.945, 10.565]], "Si": [[9.591, 4.214, 6.222], [4.178, 1.69, 7.545], [7.517, 8.257, 5.062], [4.191, 4.398, 9.241], [0.35, 8.62, 4.449], [7.773, 1.839, 5.413], [11.381, 11.872, 5.657], [0.272, 6.504, 5.446], [5.862, 3.227, 8.137], [6.631, 1.99, 1.667], [6.841, 11.748, 7.418], [10.083, 5.602, 0.627], [7.436, 10.933, 9.421], [6.248, 3.64, 4.78], [6.103, 4.478, 11.756], [0.953, 12.372, 6.171], [10.568, 0.541, 7.408], [1.206, 12.328, 10.022], [0.418, 7.81, 2.287], [10.847, 7.012, 11.539], [9.508, 6.077, 9.913], [11.236, 10.195, 9.718], [4.504, 6.719, 9.368], [4.12, 3.399, 11.411], [10.171, 3.432, 12.316], [5.29, 8.077, 7.641], [2.906, 3.321, 0.827], [0.908, 5.229, 0.233], [2.618, 6.965, 2.479], [12.021, 12.507, 0.683], [7.324, 1.982, 9.446], [5.852, 7.59, 3.604], [0.49, 4.816, 3.791], [10.742, 11.125, 2.009], [3.75, 7.343, 4.494], [8.265, 0.999, 7.548], [5.12, 11.128, 2.778], [7.415, 3.915, 2.776], [7.858, 5.911, 1.525], [4.131, 10.996, 4.942], [11.555, 12.493, 9.449], [0.395, 6.447, 10.996], [9.462, 3.754, 3.898], [7.209, 6.933, 6.936], [5.936, 6.503, 0.209], [6.214, 7.478, 10.781], [11.522, 2.093, 0.97], [3.779, 7.553, 0.547], [9.131, 9.359, 9.293], [11.346, 2.707, 6.779], [6.359, 9.299, 2.149], [2.323, 12.312, 4.342], [3.88, 3.689, 4.55], [8.133, 12.382, 4.414], [10.851, 3.345, 10.076], [9.23, 7.361, 7.987], [12.533, 2.783, 4.733], [7.813, 10.486, 5.778], [1.978, 9.031, 7.613], [3.791, 1.455, 3.905], [0.798, 2.956, 0.046], [2.022, 8.011, 11.617], [4.456, 11.371, 11.537], [1.122, 5.168, 9.262], [10.317, 12.582, 3.749], [9.678, 8.242, 4.217], [0.036, 3.228, 8.661], [12.046, 5.747, 1.912], [11.151, 9.569, 5.472], [11.278, 9.283, 11.852], [4.652, 12.156, 6.909], [2.672, 4.673, 2.767], [9.464, 9.97, 0.459], [10.94, 6.143, 6.806], [7.23, 4.589, 6.669], [4.316, 1.664, 1.629], [0.63, 9.173, 0.433], [3.882, 12.102, 1.039], [6.989, 12.477, 2.468], [3.731, 8.965, 6.081], [10.945, 2.104, 3.218], [7.563, 0.13, 10.872]]}}, "run_times": ["melt and quenches on learned NEPs in LAMMPS, and an anneal on PET-MAD-S 1.6, 6 runs (145 to 146 atoms): 4,801 to 4,874 s each on 4 vCPUs (Intel Xeon).", "r²SCAN+rVV10 relaxation in VASP, 6 runs (145 to 146 atoms): 405 to 1,165 s each on 16 vCPUs (AMD EPYC).", "r²SCAN response to a field in VASP, 2 runs (145 atoms): 696 to 1,227 s each on 16 vCPUs (AMD EPYC).", "r²SCAN+rVV10 force constants in VASP, 2 runs (145 atoms): 486 to 508 s each on 16 vCPUs (AMD EPYC, Intel Xeon).", "r²SCAN+rVV10 elastic constants in VASP, 6 runs (145 to 146 atoms): 498 to 914 s each on 16 vCPUs (AMD EPYC, Intel Xeon).", "HSE06 levels in VASP, 4 runs (145 to 146 atoms): 64 to 90 s each on 16 vCPUs (AMD EPYC, Intel Xeon).", "r²SCAN optical spectrum in VASP, 4 runs (145 to 146 atoms): 202 to 417 s each on 16 vCPUs (AMD EPYC, Intel Xeon).", "r²SCAN response to a field in VASP, with no result, 2 runs: 47 to 49 s each on 16 vCPUs (AMD EPYC)."]}